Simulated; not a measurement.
{"formula": "FeNiGaAl", "space_group": "F-43m", "property": "relaxed structure and formation energy", "method": {"name": "r²SCAN", "program": "dft", "known_error": "On magnetic metals in our tests, it missed measured formation enthalpies by 0.08 eV per atom and volumes by 2% on average. Its competing phases and elements may have used any of our builds. Put on one zero, their energies agreed within 0.13 meV per atom in nine of ten, but about one magnetic run in fifty ended in another state."}, "notes": ["A learned potential took the relaxation's first steps, and DFT finished it. No distortion of lower symmetry was looked for, except any that an order of spins or orbitals brings, so the crystal may be unstable against one.", "The hull is built from a list of measured and predicted phases of these elements, in the same method. Most of those were relaxed by a learned potential and then loosely by DFT, which in a few left the potential's cell as it was.", "In our tests the cohesive energies of 22 transition metals missed by 0.4 eV per atom on average, and a compound carries its elements' errors in proportion.", "The states at the Fermi level are averaged over about 0.1 eV.", "Our list of phases has no other structure of this formula, so none was compared.", "r²SCAN puts the magnetic metals Cr, Fe and Co too low in energy beside many of their compounds, so one that has been made can seem unstable, most of all where that element is among its competing phases. In our tests, the formation energies of CoSb, Co₂P, Zr₂Co, HfCo₂, FeGe, FeSi and Cr₃Si lay about 0.1 to 0.2 eV per atom above measured ones, but those of Pt's alloys with Cr or Fe (CrPt₃, FePt, FePt₃ and Fe₃Pt) lay about as far below.", "r²SCAN can give a metal moments that are too large, or that the real one lacks, and can choose the wrong order."], "caution": "Some of these results are doubtful; see the notes after them.", "values": {"formation_energy_eV_per_atom": -0.312, "energy_above_hull_meV_per_atom": 92, "cohesive_energy_eV_per_atom": 4.25, "band_gap_eV": 0.0, "states_at_fermi_level_per_eV_per_atom": 0.44, "unenhanced_sommerfeld_coefficient_mJ_per_K2_per_mol_of_atoms": 1.04, "density_g_per_cm3": 7.3, "volume_Å3_per_atom": 12.01, "magnetic_order": "antiferromagnetic", "kind_of_order_is_decided_in_this_method": true, "net_moment_μB_per_formula_unit": 0.0, "dimensions_of_bonding": 3, "is_polar": false, "nearest_neighbours_Å": {"Fe–Al": 2.5, "Fe–Ga": 2.5, "Ni–Ga": 2.5}, "neighbours": {"Fe": "4 Ga at 2.50 Å, 4 Al at 2.50 Å and 6 Ni at 2.89 Å", "Ni": "4 Ga at 2.50 Å, 4 Al at 2.50 Å and 6 Fe at 2.89 Å", "Ga": "4 Fe at 2.50 Å, 4 Ni at 2.50 Å and 6 Al at 2.89 Å", "Al": "4 Fe at 2.50 Å, 4 Ni at 2.50 Å and 6 Ga at 2.89 Å"}, "lowest_mixture_of_other_formulas": [{"formula": "Ni2Al3", "space_group": "P-3m1", "share_of_atoms": 0.312, "formation_energy_eV_per_atom": -0.64, "structure_is_from": "the Materials Project"}, {"formula": "Ni2Ga2Al", "space_group": "P-3m1", "share_of_atoms": 0.312, "formation_energy_eV_per_atom": -0.506, "structure_is_from": "OQMD"}, {"formula": "Fe3Ga", "space_group": "Pm-3m", "share_of_atoms": 0.278, "formation_energy_eV_per_atom": -0.126, "structure_is_from": "the Materials Project"}, {"formula": "Fe3Ga4", "space_group": "C2/m", "share_of_atoms": 0.097, "formation_energy_eV_per_atom": -0.113, "structure_is_from": "the Materials Project"}], "energy_above_that_mixture_meV_per_atom": 92}, "structure": {"cell": {"a": 5.771}, "sites": [["Fe", "4a", 0, 0, 0], ["Ni", "4b", 0.5, 0.5, 0.5], ["Ga", "4c", 0.25, 0.25, 0.25], ["Al", "4d", 0.75, 0.75, 0.75]], "relaxed_in": "r²SCAN", "before_relaxation": {"source": "a calculated one from the Alexandria database", "space_group": "F-43m", "cell": {"a": 5.771}, "sites": [["Fe", "4a", 0, 0, 0], ["Ni", "4b", 0.5, 0.5, 0.5], ["Ga", "4c", 0.25, 0.25, 0.25], ["Al", "4d", 0.75, 0.75, 0.75]]}}, "notes_on_the_results": {"notes": ["The formation energy is relative to ferromagnetic bcc Fe, ferromagnetic fcc Ni, α-Ga and fcc Al.", "In its magnetic order, a distortion strains the crystal by up to 0.2%, which is averaged out in the structure that is given."]}, "run_times": {"relaxation_and_ground_state": ["The learned potential PET-OMat, first guess at the structure, which DFT may not use (4 atoms): 7 s on 4 vCPUs (Intel Xeon).", "r²SCAN single point, 12 runs: from 4 s (4 atoms, 6×6×6 k-mesh, spin-polarised) to 30 s (16 atoms, 256 k-points, spin-polarised, light settings) on 4 vCPUs (AMD EPYC), summing to 2.7 min.", "r²SCAN single point (16 atoms, 432 k-points, spin-polarised): 18 s on 16 vCPUs (AMD EPYC).", "r²SCAN relaxation (4 atoms, 9×9×9 k-mesh, spin-polarised, 5 steps): 6 s on 4 vCPUs (AMD EPYC).", "r²SCAN relaxation, 3 runs (spin-polarised): from 12 s (8 atoms, 864 k-points, 4 steps) to 18 s (16 atoms, 200 k-points, 5 steps) on 16 vCPUs (Intel Xeon), summing to 43 s.", "r²SCAN single point with band energies (8 atoms, 864 k-points, bands at 205 k-points, spin-polarised): 33 s on 16 vCPUs (Intel Xeon).", "Together these used 37 vCPU-minutes."]}}